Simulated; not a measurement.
{"formula": "V6CN2", "space_group": "P4_2/mnm", "property": "orbital make-up of the electronic states", "method": {"name": "r²SCAN, with Löwdin's projections of the states", "program": "our DFT code", "known_error": "In our tests on 61 crystals, our DFT code and VASP agreed within 0.05 eV on a centre and 1 point on a share nine times in ten, but another choice of orbitals often changes a share by 10 to 60% of itself, and typically moves a centre by 0.1 eV, or by 0.3 for an early metal's d and 0.7 for a metal's p."}, "notes": ["Our DFT code projects the states on free atoms' orbitals, made orthogonal by Löwdin's method, and our own script averages over energy, so counts and shares are approximate.", "A shell's centre is the mean energy of the middle 80% of its filled states, over all its element's atoms, and its marks are the means around their 10% and 90% points. Its count includes its share of the bonds, so a formally empty shell has one too.", "What a shell has below the lowest energy that is counted, as in the 2s bands of N, O and F, is left out, so its count can be short.", "Energies are from the Fermi level, and states are counted down to −12 eV. A shell may have gaps between its marks, so its centre is a mean and needn't be a level. Weight in a distant band can pull a mark far out, and the centre too.", "Densities of states are of both spins, and are converged to about 5%, except beside narrow peaks and in dips. Those at the Fermi level are averaged over about 0.1 eV, so beside a steep edge they take in its tail.", "The rest of the states lies in shells that aren't named, such as most elements' outer s, or in no orbital, as between the atoms. Most metals' empty p shells aren't projected on, so their neighbours' counts and shares take in part of that weight."], "caution": "The crystal's structure or ground state is in some doubt; see the notes after the results.", "structure": {"cell": {"a": 4.703, "c": 8.714}, "sites": [["V", "4f", 0.2967, 0.2967, 0], ["V", "8j", 0.2946, 0.2946, 0.3314], ["C", "2a", 0, 0, 0], ["N", "4e", 0, 0, 0.3333]], "relaxed_in": "r²SCAN", "starting_structure": "a calculated one from the Alexandria database"}, "values": {"filled_shells": {"V 3d": {"electrons_per_atom": 3.8, "centre_eV": -2.36, "lower_mark_eV": -6.2, "upper_mark_eV": -0.4}, "C 2p": {"electrons_per_atom": 3.4, "centre_eV": -4.72, "lower_mark_eV": -6.2, "upper_mark_eV": -3.5}, "N 2p": {"electrons_per_atom": 4.1, "centre_eV": -6.48, "lower_mark_eV": -7.4, "upper_mark_eV": -4.7}}, "states_at_the_fermi_level_per_eV_per_atom": 0.91, "mean_states_per_eV_per_atom_in_ranges_from_the_fermi_level": {"−1.5 to 0 eV": 0.59, "−0.3 to 0 eV": 0.8, "0 to 0.3 eV": 0.86, "0 to 1.5 eV": 1.07}, "shares_at_the_fermi_level_percent": {"V 3d": 94, "N 2p": 2, "C 2p": 1, "the rest": 3}, "states_at_the_fermi_level_per_eV_per_atom_of_its_element": {"V 3d": 1.29, "C 2p": 0.086, "N 2p": 0.087}}, "ground_state": {"method": "r²SCAN", "program": "our DFT code", "energy_above_hull_meV_per_atom": 86, "magnetic_order": "ferromagnetic", "kind_of_order_is_decided_in_this_method": false}, "notes_on_the_results": {"notes": ["Within 1.5 eV of the Fermi level the density of states, per eV and atom and averaged over about 0.1 eV, is highest (1.50) at +1.40 eV. Within 1.5 eV of the Fermi level it is lowest (0.45) at −1.00 eV.", "The remaining notes are on the crystal's structure and ground state.", "The magnetic order is undecided, since the lowest states are too close to rank with confidence. DFT often gives a metal weak moments that the real one lacks, so this one's may not be real."]}, "run_times": {"this_property": ["Our DFT code, r²SCAN single point with density of states, 3 runs (18 atoms, 1,568-point k-mesh for the density of states, spin-polarised): from 1.9 min (256 k-points) to 3.0 min (864 k-points) on 16 vCPUs (Intel Xeon), summing to 7.1 min."]}}